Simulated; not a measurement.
{"formula": "K2Se", "space_group": "Fm-3m", "property": "the gap in a hybrid made for molecules, with unscreened exchange at long range", "method": {"name": "a long-range corrected hybrid, starting from the crystal as relaxed in r²SCAN+rVV10", "program": "dft", "settings": {"hybrid": "CAM-B3LYP"}, "run_in": "CAM-B3LYP", "as_run": ["The DFT code calculated the crystal as relaxed in r²SCAN+rVV10, with no atom moved, in CAM-B3LYP, which has 19% exact exchange at short range and 65% at long range, with parameters fitted to molecules."], "in_general": "CAM-B3LYP (Yanai et al., 2004) and LC-ωPBE (Vydrov and Scuseria, 2006) lack a crystal's screening. Spin–orbit coupling and zero-point motion are left out. Allowing for those, in our tests CAM-B3LYP's gaps were 1 to 3 eV too wide in semiconductors and main-group oxides, and LC-ωPBE's 4 to 5, reaching 5 and 7 with partly filled d shells. CAM-B3LYP was within about 1 eV in alkali halides and alkaline-earth fluorides. The DFT code gives the levels and the moments. Our own scripts find the band edges, taking levels between the k-mesh's points from a like hybrid of shorter range."}, "notes": ["The DFT code calculated the crystal as relaxed in r²SCAN+rVV10, with no atom moved, in CAM-B3LYP, which has 19% exact exchange at short range and 65% at long range, with parameters fitted to molecules."], "structure": {"cell": {"a": 7.628}, "sites": [["K", "8c", 0.25, 0.25, 0.25], ["Se", "4a", 0, 0, 0]], "relaxed_in": "r²SCAN+rVV10", "starting_structure": "a measured one from the Crystallography Open Database"}, "values": {"band_gap_by_CAM-B3LYP_in_eV": 5.64}, "notes_on_the_results": {"notes": ["Band gap (CAM-B3LYP): 5.64 eV, indirect, from X to Γ. The least direct gap is 5.76 eV, at Γ. r²SCAN+rVV10's own gap is 2.49 eV, and its least direct gap is 2.64 eV."]}, "run_times": {"this_calculation": ["CAM-B3LYP single point (3 atoms, 5×5×5 k-mesh): 5 s on 16 vCPUs (AMD EPYC).", "The DFT code, double-range-separated hybrid single point with band energies (3 atoms, 5×5×5 k-mesh, bands at 4 k-points): 10 s on 16 vCPUs (AMD EPYC).", "Together these used 4.0 vCPU-minutes."]}}